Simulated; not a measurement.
{"material": "amorphous Ge₆Se₆₀Te₃₄", "nominal_atomic_percent": {"Ge": 6.0, "Se": 60.0, "Te": 34.0}, "how_its_cells_were_made": "A learned potential (a NEP) cooled 6 melts of about 100 atoms (starting temperature 1200 K) at 0.7 K/ps, under 0.3 GPa, and another, PET-MAD, annealed them. VASP, in r²SCAN+rVV10 without spin, then relaxed each glass's atoms and volume at 0 K. The melts were cooled under a load, which was chosen to bring six trial glasses near their measured densities. So fast a quench leaves more disorder than a real glass has, and the composition may really crystallise or unmix.", "cell": "Number 6 of 6. One cell's values scatter about the glass's.", "atoms_in_the_cell": {"Ge": 6, "Se": 60, "Te": 34}, "structure": {"method": "A learned potential's quench, last relaxed in r²SCAN+rVV10 by our DFT code.", "cubic_cell_side_angstrom": 14.872, "positions_angstrom": {"Ge": [[6.75, 13.59, 14.22], [0.63, 10.85, 6.93], [3.19, 10.74, 9.7], [9.06, 3.1, 0.85], [0.13, 12.65, 9.87], [11.4, 5.27, 2.17]], "Se": [[3.28, 13.8, 13.13], [2.51, 0.88, 3.36], [0.86, 7.5, 1.02], [12.67, 5.03, 0.19], [4.13, 6.45, 5.5], [10.21, 9.97, 13.73], [6.39, 3.46, 4.35], [1.58, 9.41, 8.58], [7.58, 13.27, 6.36], [5.75, 1.54, 7.11], [1.5, 5.53, 12.76], [1.07, 3.47, 0.76], [10.65, 12.71, 11.91], [9.02, 5.22, 1.89], [14.42, 5.45, 9.53], [10.21, 1.25, 9.47], [13.72, 7.5, 12.57], [13.98, 10.39, 14.84], [14.15, 12.66, 7.68], [7.43, 4.18, 9.69], [10.16, 1.03, 5.64], [10.35, 1.72, 2.29], [3.63, 7.96, 1.93], [11.99, 7.28, 3.24], [1.6, 13.72, 2.44], [3.83, 9.5, 11.61], [0.7, 14.52, 0.43], [4.58, 14.2, 0.17], [5.78, 11.96, 3.1], [2.47, 12.98, 10.03], [3.34, 3.24, 0.45], [3.09, 1.51, 9.89], [12.32, 6.41, 7.07], [7.61, 11.11, 11.64], [8.09, 13.92, 1.24], [7.55, 14.73, 12.29], [14.69, 0.55, 5.7], [0.42, 1.87, 3.77], [10.45, 9.07, 11.46], [10.44, 8.81, 8.11], [4.33, 6.47, 10.08], [5.38, 0.97, 9.36], [9.22, 13.76, 4.76], [6.44, 11.3, 13.7], [14.15, 9.28, 5.77], [6.78, 2.44, 0.67], [14.18, 10.76, 11.01], [5.95, 9.11, 7.83], [3.03, 10.16, 4.4], [8.57, 10.01, 5.04], [7.14, 6.1, 12.45], [5.1, 11.28, 8.41], [0.82, 4.13, 6.25], [2.14, 12.04, 5.56], [9.55, 3.16, 13.35], [10.75, 12.5, 9.57], [5.6, 14.44, 5.79], [14.0, 14.48, 11.02], [5.32, 10.27, 4.78], [1.33, 5.63, 7.98]], "Te": [[6.81, 7.88, 14.2], [8.3, 11.53, 2.83], [0.32, 3.77, 11.28], [3.85, 4.85, 13.19], [12.3, 12.16, 3.48], [8.74, 6.42, 8.89], [4.15, 4.62, 3.72], [11.76, 10.19, 5.54], [1.97, 10.01, 13.39], [5.21, 4.6, 8.58], [11.85, 3.37, 3.85], [6.48, 7.9, 10.26], [8.5, 7.53, 4.49], [13.21, 12.61, 12.68], [11.58, 14.67, 14.38], [3.67, 10.19, 0.66], [11.89, 2.25, 13.11], [9.45, 8.05, 0.25], [11.4, 6.8, 11.83], [13.16, 7.67, 0.26], [5.61, 6.26, 1.53], [13.39, 0.62, 1.47], [6.5, 13.11, 10.49], [11.59, 0.24, 7.55], [6.47, 1.31, 2.94], [9.04, 10.83, 8.63], [10.63, 4.57, 7.48], [13.63, 5.75, 4.91], [14.51, 11.06, 2.35], [13.8, 2.28, 7.4], [11.55, 3.34, 9.97], [0.9, 5.43, 2.44], [3.34, 1.48, 12.38], [6.7, 6.45, 6.32]]}}, "density": {"method": "The volume that VASP's r²SCAN+rVV10 gave after the learned potential's quench.", "known_error": "It was about 4% under the measured density in 32 chalcogenide glasses and films.", "g_per_cm3": 4.8}, "thermal_conductivity": {"method": "Calculated by the harmonic theory of Allen and Feldman, in r²SCAN+rVV10 without spin, by our plane-wave PAW DFT code. That relaxed the cell's atoms again at its volume, to 0.003 eV/Å, and found its force constants by perturbation theory, at 300 eV and Γ. They were interpolated to 4×4×4 wavevectors, with the long-ranged forces of the Born charges. A mode's diffusivity sums its couplings to the others by the heat flux, and we gave that sum's delta function a Gaussian's standard deviation of 0.31 meV, which is four spacings of the lower half of the modes. The modes have Bose–Einstein statistics, and the structure is frozen at every temperature. Anharmonicity, the long free paths of sound waves, any electrons' heat and a film's interfaces are left out.", "known_error": "It usually reads low, and it failed its check on changes. For about 35 chalcogenide glasses and films at room temperature, it gave a median of about 0.75 of the measured value, and 0.6 to 1.15 for eight in ten. Most bulk selenides read about 0.7, as did Ge₂Sb₂Te₅, the best-measured film, while one laboratory's films and two Te-rich glasses mostly read high. It followed the changes among bulk Ge–Ga–Se glasses, but among like tellurides it did worse than assuming none. Other temperatures are unchecked, and many such glasses soften or crystallise below 600 K.", "at_300_k_w_per_m_k": 0.134, "along_x_y_and_z_at_300_k_w_per_m_k": [0.13, 0.116, 0.156], "by_temperature_w_per_m_k": {"100 K": 0.126, "150 K": 0.131, "200 K": 0.133, "250 K": 0.134, "300 K": 0.134, "400 K": 0.135, "500 K": 0.135, "600 K": 0.135}}, "dielectric_response": {"method": "Perturbation theory in r²SCAN+rVV10 by our DFT code, on one shifted k-point, with the ions' part from the harmonic modes at Γ. One soft mode can dominate that part in a cell.", "known_error": "These weren't checked against measurements, and defect levels in a quenched cell's gap can inflate them. In 99 chalcogenide cells the electronic constant was a median 6% above that of a method in VASP, and the static one 9%. In this cell, the program warned that the k-points may be too few for this response.", "electronic_dielectric_constant": 10.9, "static_dielectric_constant": 20.0, "mean_born_charges_e": {"Ge": 2.58, "Se": -0.87, "Te": 1.08}}, "run_times": ["r²SCAN+rVV10 relaxation, perturbation theory with a field and Allen–Feldman sums in our DFT code (100 atoms): 2,993 s on 16 vCPUs (AMD EPYC)."]}